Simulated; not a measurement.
{"formula": "Mg2AuZn6", "space_group": "C2/m", "property": "plasma frequency and Fermi velocity", "method": {"name": "r²SCAN", "program": "The DFT code and BoltzTraP2 26.3.1", "known_error": "In our tests on 28 metals, its plasma frequencies missed the measured ones by 13% in the median and were mostly too high, most of all in the magnets Fe and FeSn, at 1.7 and 2.6 times the measured."}, "notes": ["BoltzTraP2 interpolated the bands from 2842 irreducible k-points. The sums over the Fermi surface are at 300 K, without spin–orbit coupling. The plasma frequency is Drude's, unscreened. All electrons are taken to have one mean free path λ, which isn't calculated. Correlations that make electrons heavier are left out."], "caution": "The crystal's structure or ground state is in some doubt; see the notes after the results.", "values": {"plasma_frequency_eV": 6.15, "rms_fermi_velocity_1e5_m_per_s": 10.1, "resistivity_times_mean_free_path_1e-16_ohm_m2": 14.1, "lowest_plasma_frequency_eV": 5.68, "highest_plasma_frequency_eV": 6.73, "resistivity_times_mean_free_path_along_best_axis_1e-16_ohm_m2": 12.0, "resistivity_times_mean_free_path_along_worst_axis_1e-16_ohm_m2": 15.8}, "structure": {"cell": {"a": 8.209, "b": 5.108, "c": 7.04, "beta": 99.17}, "sites": [["Mg", "4i", 0.3237, 0, 0.9214], ["Au", "2a", 0, 0, 0], ["Zn", "4i", 0.2455, 0, 0.4816], ["Zn", "8j", 0.0384, 0.2541, 0.6898]], "relaxed_in": "r²SCAN", "starting_structure": "a calculated one from the Alexandria database"}, "ground_state": {"method": "r²SCAN", "program": "dft", "energy_above_hull_meV_per_atom": 30, "magnetic_order": "none"}, "notes_on_the_results": {"notes": ["The plasma frequency is 6.73 eV at 11° from the normal to the ab plane, 5.97 along b and 5.68 at 11° from a, with a root mean square of 6.15. On their own k-mesh, these sums have 0.23 states per eV and atom at the Fermi level.", "The resistivity times λ is 12.0 × 10⁻¹⁶ Ω m² at 3° from the normal to the ab plane, 14.9 along b and 15.8 at 3° from a, with a harmonic mean of 14.1.", "The remaining notes are on the crystal's structure and ground state.", "The crystal's relaxation moved far from the starting structure."]}, "run_times": {"this_property": ["r²SCAN single point with band energies, 8 runs (9 atoms, 300 k-points): from 10 s (bands at 152 k-points) to 24 s (bands at 1,421 k-points) on 16 vCPUs (AMD EPYC), summing to 2.3 min.", "BoltzTraP2, band interpolation and Boltzmann transport, 4 runs (9 atoms, 4 bands): from 11 s (152 irreducible k-points) to 69 s (2,842 irreducible k-points) on 4 vCPUs (AMD EPYC), summing to 1.8 min.", "Together these used 44 vCPU-minutes."]}}